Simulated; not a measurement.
{"material": "Pt₃Sn(111) on HfSiO₄(101) (zircon structure)", "family": "metal films on oxides and halides", "design": {"metal": "Pt3Sn(111)", "substrate": "HfSiO4(101)"}, "interface": "Pt₃Sn(111) on HfSiO₄(101) (zircon structure)", "metal_structure": "L1₂", "model": "A clean film on a clean face, at 0 K. It is strained to a common cell with at least six of its atoms to a layer, and never to a smaller one or a multiple of that, even where the two lattices match, so it usually meets the face at many different sites. The work of adhesion is the work to part them, or twice the metal's surface energy if that is less. The contact angle follows from it by the Young–Dupré equation.", "method": "r²SCAN+rVV10 with PAW at 450 eV, in the DFT code. The learned potential PET-MAD searched for the face's reconstruction and the film's placing, and DFT relaxed the lowest that it found, with the ceramic's lower half held and the film's outer layers rigid. There is no dipole correction. Each material's crystal and surface energy, and an insulator's band edges, were calculated once beforehand, and aren't among this design's timed runs.", "check_against_measurements": {"summary": "The work of adhesion was compared with published wetting, mostly read at second hand (Harding 1970, Ogino 1973, Li 1992, Gladkikh 2015, and others). Nearly all is of liquid drops, whose works were divided by 0.78, the median ratio of the liquids' measured tensions to the calculated surface energies. On 46 pairs, changes were 0.73 J/m² off, against 0.84 for predicting none, but changes of substrate alone were no better than predicting none, and Fe, Co and Ni on silica came out about 1 J/m² too low. So the least change is supported only for a change of metal. A single contact angle, fitted to all pairs, does better, at 0.60. Pairs that reacted in the laboratory were left out, though some are allowed here, such as Ti on MgO. The angle was not scored, and the height and the barrier are unchecked. Three pairs that were found later, on Y₂O₃ and BaTiO₃, were missed by 0.4 to 0.6 J/m², and leave those figures nearly as they are. Only 16 of the listed crystals were compared, so the rest are unchecked, as are films of Sb, Bi and compounds.", "properties": {"work of adhesion": {"bar": "missed, with an error in a change of 0.73 J/m² where at most 0.45 was allowed, and 73% of signs right where 80% were needed", "least_change_taken_as_resolved": "0.8 J/m²"}}, "failed": {"a work of adhesion's change between two substrates": "an error in a change of 0.68 J/m², against a bar of 0.45 and 0.60 for predicting no change"}}, "warnings": ["To fit the cell, the film is strained by over 7% in one direction, far more than a thick film would hold. The work to part is that strained film's, while the metal's surface energy, which sets the contact angle and caps the work of adhesion, is the unstrained one.", "The film is perfectly ordered, and none of its elements is let gather at a face. Its contact angle is only formal."], "work_of_adhesion_J_per_m2": 1.36, "work_to_part_J_per_m2": 1.36, "work_to_part_before_sides_relax_J_per_m2": 1.92, "work_to_part_by_PET_MAD_J_per_m2": 0.89, "given_back_as_sides_relax_J_per_m2": {"film": 0.19, "ceramic": 0.37}, "contact_angle_degrees": 102, "metal_surface_energy_J_per_m2": 1.71, "ceramic_surface_energy_mean_of_both_faces_J_per_m2": 2.01, "first_layer_above_highest_ceramic_atom_angstrom": 2.25, "first_layer_to_nearest_ceramic_atom": {"Pt–Hf": {"least_angstrom": 2.73, "mean_angstrom": 3.0, "film_atoms": 12, "film_atoms_near_the_least": 9, "near_means_within_angstrom": 0.35}, "Pt–O": {"least_angstrom": 2.25, "mean_angstrom": 2.87, "film_atoms": 12, "film_atoms_near_the_least": 3, "near_means_within_angstrom": 0.35}, "Pt–Si": {"least_angstrom": 3.24, "mean_angstrom": 3.8, "film_atoms": 12, "film_atoms_near_the_least": 3, "near_means_within_angstrom": 0.35}, "Sn–Hf": {"least_angstrom": 3.14, "mean_angstrom": 3.27, "film_atoms": 4, "film_atoms_near_the_least": 4, "near_means_within_angstrom": 0.35}, "Sn–O": {"least_angstrom": 2.17, "mean_angstrom": 2.25, "film_atoms": 4, "film_atoms_near_the_least": 4, "near_means_within_angstrom": 0.35}, "Sn–Si": {"least_angstrom": 3.3, "mean_angstrom": 3.57, "film_atoms": 4, "film_atoms_near_the_least": 2, "near_means_within_angstrom": 0.35}}, "in_the_top_angstrom_of_a_cell_of_the_bare_face": "4 O, 1 Hf and 1 Si", "area_angstrom2": 116.5, "film_principal_strains": [0.0803, -0.0317], "angle_as_laid_between_film_shortest_in_plane_bond_and_face_shortest_repeat_degrees": 0.0, "k_mesh": [5, 1, 1], "electron_barrier_with_HSE06_edges_eV": 4.08, "ceramic_HSE06_gap_on_its_mesh_eV": 7.3, "barrier_range_over_the_middle_atoms_eV": 0.89, "barrier_definition": "The bulk's HSE06 conduction edge, lined up on the electrostatic potential at the slab's middle atoms, less the slab's r²SCAN+rVV10 Fermi level. The range is the span of those atoms' line-ups. That span is between single sites of a thin, relaxed slab, and isn't the mean's error. In 173 test designs the innermost atoms alone moved the mean by at most about 0.25 eV.", "bulk_HSE06_and_r2SCAN_edges_seconds_on_16_CPUs": 36, "crystals": ["Pt₃Sn is indexed in Pm-3m, with a = 4.010 Å, as DFT relaxed it. It started from the Crystallography Open Database's entry 1523555, which PET-MAD relaxed first."], "structure_relaxed_by_PET_MAD": {"cell_angstrom": [[5.518, 0.0, 0.0], [-0.927, 21.111, 0.0], [0.0, 0.0, 27.526]], "elements": ["Hf", "Hf", "Hf", "Hf", "O", "O", "O", "O", "O", "O", "O", "O", "O", "O", "O", "O", "O", "O", "O", "O", "Si", "Si", "Si", "Si", "Si", "Si", "Si", "Si", "O", "O", "O", "O", "O", "O", "O", "O", "O", "O", "O", "O", "O", "O", "O", "O", "Hf", "Hf", "Hf", "Hf", "Hf", "Hf", "Hf", "Hf", "O", "O", "O", "O", "O", "O", "O", "O", "O", "O", "O", "O", "O", "O", "O", "O", "Si", "Si", "Si", "Si", "Si", "Si", "Si", "Si", "O", "O", "O", "O", "O", "O", "O", "O", "O", "O", "O", "O", "O", "O", "O", "O", "Hf", "Hf", "Hf", "Hf", "Pt", "Pt", "Pt", "Pt", "Pt", "Pt", "Pt", "Pt", "Pt", "Pt", "Pt", "Pt", "Sn", "Sn", "Sn", "Sn", "Pt", "Pt", "Pt", "Pt", "Pt", "Pt", "Pt", "Pt", "Pt", "Pt", "Pt", "Pt", "Sn", "Sn", "Sn", "Sn", "Pt", "Pt", "Pt", "Pt", "Pt", "Pt", "Pt", "Pt", "Pt", "Pt", "Pt", "Pt", "Sn", "Sn", "Sn", "Sn", "Pt", "Pt", "Pt", "Pt", "Pt", "Pt", "Pt", "Pt", "Pt", "Pt", "Pt", "Pt", "Sn", "Sn", "Sn", "Sn"], "positions_angstrom": [[0.787, 1.461, 5.626], [4.694, 6.739, 5.626], [3.083, 12.017, 5.626], [1.471, 17.295, 5.626], [1.772, 3.197, 5.501], [0.16, 8.475, 5.501], [4.068, 13.753, 5.501], [2.456, 19.031, 5.501], [3.321, 5.29, 5.5], [1.71, 10.568, 5.5], [0.098, 15.846, 5.5], [4.933, 0.012, 5.5], [4.683, 2.662, 5.895], [3.071, 7.94, 5.895], [1.46, 13.218, 5.895], [-0.152, 18.496, 5.895], [2.343, 0.309, 6.289], [0.731, 5.587, 6.289], [4.638, 10.865, 6.289], [3.027, 16.143, 6.289], [2.073, 4.594, 6.246], [0.462, 9.872, 6.246], [4.368, 15.15, 6.246], [2.757, 20.428, 6.246], [4.738, 2.62, 7.476], [3.127, 7.898, 7.476], [1.516, 13.176, 7.476], [-0.096, 18.454, 7.476], [0.556, 1.631, 7.64], [4.463, 6.909, 7.64], [2.851, 12.187, 7.64], [1.24, 17.465, 7.64], [2.191, 4.507, 7.919], [0.579, 9.785, 7.919], [4.486, 15.063, 7.919], [2.875, 20.34, 7.919], [3.47, 2.039, 8.279], [1.858, 7.317, 8.279], [0.247, 12.595, 8.279], [4.154, 17.873, 8.279], [4.924, 4.003, 8.279], [3.313, 9.281, 8.279], [1.701, 14.559, 8.279], [0.09, 19.837, 8.279], [2.064, 0.515, 8.593], [0.452, 5.793, 8.593], [4.359, 11.071, 8.593], [2.748, 16.349, 8.593], [3.161, 3.794, 9.645], [1.538, 9.074, 9.65], [-0.074, 14.351, 9.645], [3.853, 19.621, 9.643], [0.326, 0.304, 10.038], [4.215, 5.575, 10.024], [2.587, 10.857, 10.006], [1.003, 16.123, 9.998], [1.773, 2.263, 10.052], [0.141, 7.539, 10.071], [4.042, 12.82, 10.021], [2.466, 18.081, 10.025], [1.45, 5.089, 10.296], [-0.202, 10.353, 10.346], [3.757, 15.644, 10.33], [2.13, 20.85, 10.312], [4.663, 2.673, 10.697], [3.04, 7.968, 10.703], [1.411, 13.236, 10.676], [-0.151, 18.514, 10.663], [0.464, 1.71, 10.83], [4.344, 6.972, 10.836], [2.736, 12.262, 10.807], [1.155, 17.523, 10.79], [1.499, 4.976, 11.935], [-0.06, 10.258, 11.981], [3.87, 15.544, 11.97], [2.336, 20.798, 11.943], [2.837, 4.032, 11.951], [1.272, 9.308, 11.942], [-0.327, 14.583, 11.979], [3.666, 19.858, 11.94], [0.55, 1.633, 12.457], [4.351, 6.86, 12.452], [2.801, 12.198, 12.405], [1.216, 17.433, 12.388], [0.209, 4.319, 12.6], [4.234, 9.553, 12.775], [2.589, 14.905, 12.691], [1.121, 20.116, 12.772], [3.394, 1.134, 12.61], [1.685, 6.398, 12.702], [0.18, 11.638, 12.794], [4.054, 16.951, 12.776], [4.29, 2.926, 12.807], [2.705, 8.181, 12.811], [1.209, 13.481, 12.785], [-0.344, 18.71, 12.779], [8.229, 3.6, 15.182], [4.231, 19.612, 15.237], [7.819, 14.684, 15.271], [4.319, 9.142, 15.019], [7.323, 6.19, 14.903], [3.284, 22.288, 15.31], [6.065, 17.238, 15.371], [3.023, 11.903, 15.311], [5.482, 3.875, 15.264], [6.959, 20.193, 15.051], [5.109, 14.122, 15.18], [7.146, 9.062, 15.294], [4.539, 6.432, 14.832], [5.855, 22.538, 14.531], [3.234, 17.144, 14.915], [5.82, 11.507, 15.063], [5.006, 5.555, 17.44], [7.151, 21.279, 17.472], [4.394, 16.072, 17.293], [7.565, 10.647, 17.539], [3.567, 8.11, 17.381], [6.678, 2.707, 17.484], [2.878, 18.606, 17.454], [6.282, 13.239, 17.458], [7.792, 5.49, 17.402], [4.416, 21.243, 17.515], [7.184, 15.962, 17.574], [4.807, 10.712, 17.436], [6.303, 7.97, 17.494], [3.933, 2.867, 17.443], [5.708, 18.78, 17.44], [3.509, 13.424, 17.435], [7.702, 7.091, 19.711], [4.248, 22.924, 19.711], [7.238, 17.646, 19.711], [4.711, 12.368, 19.711], [3.679, 4.452, 19.712], [5.743, 20.285, 19.712], [3.216, 15.007, 19.712], [6.207, 9.73, 19.712], [4.943, 7.091, 19.712], [7.007, 22.924, 19.712], [4.479, 17.646, 19.712], [7.47, 12.368, 19.712], [6.439, 4.452, 19.712], [2.984, 20.285, 19.712], [5.975, 15.007, 19.712], [3.448, 9.73, 19.712], [7.857, 3.572, 22.026], [4.402, 19.406, 22.026], [7.393, 14.128, 22.026], [4.866, 8.85, 22.026], [6.361, 6.211, 22.026], [2.906, 22.045, 22.026], [5.898, 16.767, 22.026], [3.37, 11.489, 22.026], [5.098, 3.572, 22.026], [7.161, 19.406, 22.026], [4.634, 14.128, 22.026], [7.625, 8.85, 22.026], [3.602, 6.211, 22.026], [5.666, 22.045, 22.026], [3.138, 16.767, 22.026], [6.13, 11.489, 22.026]]}, "structure_relaxed_by_DFT": {"cell_angstrom": [[5.518, 0.0, 0.0], [-0.927, 21.111, 0.0], [0.0, 0.0, 27.526]], "elements": ["Hf", "Hf", "Hf", "Hf", "O", "O", "O", "O", "O", "O", "O", "O", "O", "O", "O", "O", "O", "O", "O", "O", "Si", "Si", "Si", "Si", "Si", "Si", "Si", "Si", "O", "O", "O", "O", "O", "O", "O", "O", "O", "O", "O", "O", "O", "O", "O", "O", "Hf", "Hf", "Hf", "Hf", "Hf", "Hf", "Hf", "Hf", "O", "O", "O", "O", "O", "O", "O", "O", "O", "O", "O", "O", "O", "O", "O", "O", "Si", "Si", "Si", "Si", "Si", "Si", "Si", "Si", "O", "O", "O", "O", "O", "O", "O", "O", "O", "O", "O", "O", "O", "O", "O", "O", "Hf", "Hf", "Hf", "Hf", "Pt", "Pt", "Pt", "Pt", "Pt", "Pt", "Pt", "Pt", "Pt", "Pt", "Pt", "Pt", "Sn", "Sn", "Sn", "Sn", "Pt", "Pt", "Pt", "Pt", "Pt", "Pt", "Pt", "Pt", "Pt", "Pt", "Pt", "Pt", "Sn", "Sn", "Sn", "Sn", "Pt", "Pt", "Pt", "Pt", "Pt", "Pt", "Pt", "Pt", "Pt", "Pt", "Pt", "Pt", "Sn", "Sn", "Sn", "Sn", "Pt", "Pt", "Pt", "Pt", "Pt", "Pt", "Pt", "Pt", "Pt", "Pt", "Pt", "Pt", "Sn", "Sn", "Sn", "Sn"], "positions_angstrom": [[0.787, 1.461, 5.626], [4.694, 6.739, 5.626], [3.083, 12.017, 5.626], [1.471, 17.295, 5.626], [1.772, 3.197, 5.501], [0.16, 8.475, 5.501], [4.068, 13.753, 5.501], [2.456, 19.031, 5.501], [3.321, 5.29, 5.5], [1.71, 10.568, 5.5], [0.098, 15.846, 5.5], [4.933, 0.012, 5.5], [4.683, 2.662, 5.895], [3.071, 7.94, 5.895], [1.46, 13.218, 5.895], [-0.152, 18.496, 5.895], [2.343, 0.309, 6.289], [0.731, 5.587, 6.289], [4.638, 10.865, 6.289], [3.027, 16.143, 6.289], [2.073, 4.594, 6.246], [0.462, 9.872, 6.246], [4.368, 15.15, 6.246], [2.757, 20.428, 6.246], [4.738, 2.62, 7.476], [3.127, 7.898, 7.476], [1.516, 13.176, 7.476], [-0.096, 18.454, 7.476], [0.556, 1.631, 7.64], [4.463, 6.909, 7.64], [2.851, 12.187, 7.64], [1.24, 17.465, 7.64], [2.191, 4.507, 7.919], [0.579, 9.785, 7.919], [4.486, 15.063, 7.919], [2.875, 20.34, 7.919], [3.47, 2.039, 8.279], [1.858, 7.317, 8.279], [0.247, 12.595, 8.279], [4.154, 17.873, 8.279], [4.924, 4.003, 8.279], [3.313, 9.281, 8.279], [1.701, 14.559, 8.279], [0.09, 19.837, 8.279], [2.064, 0.515, 8.593], [0.452, 5.793, 8.593], [4.359, 11.071, 8.593], [2.748, 16.349, 8.593], [3.167, 3.792, 9.65], [1.547, 9.067, 9.658], [-0.064, 14.344, 9.65], [3.86, 19.616, 9.646], [0.335, 0.303, 10.034], [4.226, 5.572, 10.027], [2.601, 10.849, 10.01], [1.022, 16.117, 9.994], [1.764, 2.272, 10.04], [0.134, 7.543, 10.083], [4.03, 12.828, 10.015], [2.462, 18.087, 10.017], [1.467, 5.115, 10.273], [-0.193, 10.37, 10.322], [3.794, 15.674, 10.292], [2.132, 20.859, 10.292], [4.65, 2.658, 10.672], [3.031, 7.949, 10.701], [1.393, 13.209, 10.666], [-0.158, 18.503, 10.64], [0.459, 1.716, 10.822], [4.337, 6.967, 10.846], [2.731, 12.26, 10.806], [1.152, 17.524, 10.78], [1.491, 4.986, 11.91], [-0.066, 10.257, 11.953], [3.872, 15.557, 11.928], [2.34, 20.804, 11.92], [2.827, 4.037, 11.935], [1.274, 9.316, 11.913], [-0.332, 14.586, 11.963], [3.67, 19.859, 11.913], [0.551, 1.647, 12.452], [4.33, 6.84, 12.472], [2.795, 12.205, 12.408], [1.199, 17.446, 12.38], [0.176, 4.325, 12.51], [4.232, 9.525, 12.711], [2.549, 14.924, 12.553], [1.118, 20.115, 12.73], [3.4, 1.145, 12.577], [1.678, 6.403, 12.694], [0.179, 11.637, 12.77], [4.032, 16.954, 12.755], [4.277, 2.94, 12.801], [2.674, 8.199, 12.829], [1.22, 13.503, 12.795], [-0.344, 18.711, 12.776], [8.15, 3.566, 15.204], [4.268, 19.561, 15.209], [7.759, 14.585, 15.292], [4.391, 9.063, 15.02], [7.245, 6.152, 14.929], [3.282, 22.27, 15.273], [6.012, 17.116, 15.322], [2.948, 11.816, 15.173], [5.381, 3.794, 15.266], [7.02, 20.139, 15.026], [5.032, 14.124, 15.159], [7.219, 9.115, 15.249], [4.49, 6.325, 14.722], [5.857, 22.474, 14.486], [3.197, 17.079, 14.88], [5.758, 11.494, 14.999], [5.006, 5.62, 17.348], [7.174, 21.261, 17.423], [4.338, 16.062, 17.3], [7.604, 10.653, 17.495], [3.514, 8.075, 17.35], [6.647, 2.699, 17.438], [2.778, 18.629, 17.354], [6.236, 13.233, 17.401], [7.792, 5.417, 17.405], [4.44, 21.221, 17.461], [7.143, 15.966, 17.53], [4.84, 10.69, 17.383], [6.279, 7.988, 17.412], [3.892, 2.809, 17.446], [5.642, 18.695, 17.412], [3.455, 13.315, 17.396], [7.716, 7.1, 19.66], [4.261, 22.934, 19.66], [7.252, 17.656, 19.66], [4.725, 12.378, 19.66], [3.693, 4.461, 19.66], [5.756, 20.295, 19.66], [3.229, 15.017, 19.66], [6.22, 9.739, 19.66], [4.957, 7.1, 19.66], [7.02, 22.934, 19.66], [4.493, 17.656, 19.66], [7.484, 12.378, 19.66], [6.452, 4.461, 19.66], [2.997, 20.295, 19.66], [5.988, 15.017, 19.66], [3.461, 9.739, 19.66], [7.87, 3.582, 21.975], [4.416, 19.415, 21.975], [7.407, 14.137, 21.975], [4.879, 8.859, 21.975], [6.375, 6.22, 21.975], [2.92, 22.054, 21.975], [5.911, 16.776, 21.975], [3.384, 11.498, 21.975], [5.111, 3.582, 21.975], [7.175, 19.415, 21.975], [4.647, 14.137, 21.975], [7.638, 8.859, 21.975], [3.616, 6.22, 21.975], [5.679, 22.054, 21.975], [3.152, 16.776, 21.975], [6.143, 11.498, 21.975]]}, "run_times": ["search of a film's placings with PET-MAD (160 atoms): 387 s on 16 vCPUs (AMD EPYC).", "r²SCAN+rVV10 relaxation of a slab, 5 runs (64 to 160 atoms): 96 to 1,124 s each on 16 vCPUs (AMD EPYC, Intel Xeon).", "r²SCAN+rVV10 levels of a slab (160 atoms): 118 s on 16 vCPUs (AMD EPYC)."]}